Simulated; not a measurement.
{"formula": "AgPd(BF4)2", "space_group": "C2/m", "property": "relaxed structure and formation energy", "method": {"name": "r²SCAN", "program": "dft", "known_error": "On oxides and halides in our tests, it missed measured formation enthalpies by 0.07 eV per atom and volumes by 1% on average. Its competing phases and elements may have used any of our builds. Put on one zero, their energies agreed within 0.13 meV per atom in nine of ten, but about one magnetic run in fifty ended in another state."}, "notes": ["A learned potential took the relaxation's first steps, and DFT finished it. No distortion of lower symmetry was looked for, except any that an order of spins or orbitals brings, so the crystal may be unstable against one.", "The hull is built from a list of measured and predicted phases of these elements, in the same method. Most of those were relaxed by a learned potential and then loosely by DFT, which in a few left the potential's cell as it was.", "In our tests the cohesive energies of 22 transition metals missed by 0.4 eV per atom on average, and a compound carries its elements' errors in proportion.", "A label such as F1 counts that element's sites, in the structure's order.", "Our list of phases has no other structure of this formula, so none was compared.", "r²SCAN can choose the wrong magnetic order, or give one to a crystal that really has none."], "caution": "Some of these results are doubtful; see the notes after them.", "values": {"formation_energy_eV_per_atom": -2.364, "energy_above_hull_meV_per_atom": 74, "cohesive_energy_eV_per_atom": 4.56, "band_gap_eV": 1.18, "gap_is_direct": true, "least_direct_gap_eV": 1.18, "density_g_per_cm3": 3.78, "volume_Å3_per_atom": 14.19, "magnetic_order": "ferromagnetic", "kind_of_order_is_decided_in_this_method": false, "net_moment_μB_per_formula_unit": 1.0, "dimensions_of_bonding": 3, "is_polar": false, "nearest_neighbours_Å": {"B–F": 1.38, "Pd–F": 2.2, "Ag–F": 2.52}, "neighbours": {"Ag": "10 F (2 at 2.52, 4 at 2.56 and 4 at 2.90 Å) [2 more F at 3.14 Å]", "Pd": "6 F (2 at 2.20 and 4 at 2.59 Å, the nearest two 180° apart)", "B": "4 F (1 at 1.38, 2 at 1.39 and 1 at 1.44 Å)", "F1": "1 B at 1.44 Å, 1 Pd at 2.20 Å (B–F–Pd 139°) and 1 Ag at 2.52 Å", "F2": "1 B at 1.38 Å and 2 Ag at 2.90 Å", "F3": "1 B at 1.39 Å, 1 Ag at 2.56 Å and 1 Pd at 2.59 Å"}, "shortest_distances_of_other_pairs_Å": {"Ag–Pd": 3.72}, "lowest_mixture_of_other_formulas": [{"formula": "AgBF4", "space_group": "Pnma", "share_of_atoms": 0.5, "formation_energy_eV_per_atom": -2.519, "structure_is_from": "the Materials Project"}, {"formula": "Pd(BF4)F", "space_group": "P4/n", "share_of_atoms": 0.292, "formation_energy_eV_per_atom": -2.326, "structure_is_from": "our own calculations"}, {"formula": "BF3", "space_group": "P2_1/c", "share_of_atoms": 0.167, "formation_energy_eV_per_atom": -2.998, "structure_is_from": "the Materials Project"}, {"formula": "Pd", "share_of_atoms": 0.042}], "energy_above_that_mixture_meV_per_atom": 74}, "structure": {"cell": {"a": 9.136, "b": 5.053, "c": 7.444, "beta": 97.87}, "sites": [["Ag", "2a", 0, 0, 0], ["Pd", "2c", 0, 0, 0.5], ["B", "4i", 0.3168, 0, 0.8021], ["F", "4i", 0.1593, 0, 0.7492], ["F", "4i", 0.3425, 0, 0.9896], ["F", "8j", 0.1251, 0.2732, 0.2681]], "relaxed_in": "r²SCAN", "before_relaxation": {"source": "a calculated one from the Alexandria database", "space_group": "P-3m1", "cell": {"a": 5.282, "c": 7.563}, "sites": [["Ag", "1a", 0, 0, 0], ["Pd", "1b", 0, 0, 0.5], ["B", "2d", "1/3", "2/3", 0.2008], ["F", "2d", "1/3", "2/3", 0.0159], ["F", "6i", 0.1866, 0.8134, 0.2642]]}}, "notes_on_the_results": {"notes": ["The lowest orders that were compared lie within 1 meV per magnetic atom of each other, so in this method the crystal would order only below about 10 K, if at all, unless other pairs of spins couple more strongly.", "The crystal's relaxation began in space group P-3m1 with 12 atoms in the primitive cell, and didn't keep that symmetry.", "Through its 10 F, Ag shares faces with 2 Pd, edges with 2 Ag and 4 B, and corners with 2 B. Through its 6 F, Pd shares faces with 2 Ag, and corners with 6 B. Through its 4 F, B shares edges with 2 Ag, and corners with 1 Ag and 3 Pd.", "The formation energy is relative to fcc Ag, fcc Pd (ferromagnetic in r²SCAN, unlike the real metal; the moments lower that metal by about 10 meV per Pd atom), α-rhombohedral B and F₂ molecules.", "The magnetic order is undecided, since the lowest states are too close to rank with confidence.", "The starting structure's symmetry leaves electrons in a partly filled degenerate level, so strains that split it were tried too, and led to this state.", "The band gap is direct, at the zone-boundary point k = (1, 0, −0.5). Both edges of the gap belong to the minority spin. The valence bands are as high at the zone-boundary point k = (1, 0, 0), to within 0.01 eV. The conduction bands are as low at a point near k = (0.58, 0, 0.35), to within 0.01 eV. Here k is in the reciprocal axes of the conventional cell.", "Without a U, the gap in r²SCAN of a compound with moments on an open d shell can be several times too narrow."]}, "run_times": {"relaxation_and_ground_state": ["The learned potential PET-MAD, first guess at the structure, which DFT may not use (12 atoms): 14 s on 4 vCPUs (AMD EPYC).", "r²SCAN single point, 15 runs (12 atoms): from 7 s (75 k-points, spin-polarised) to 15 s (100 k-points, spin-polarised, light settings) on 4 vCPUs (AMD EPYC), summing to 2.7 min.", "r²SCAN single point, 11 runs (spin-polarised): from 8 s (24 atoms, 72 k-points, light settings) to 18 s (24 atoms, 120 k-points) on 16 vCPUs (AMD EPYC), summing to 2.0 min.", "r²SCAN relaxation, 7 runs (spin-polarised): from 8 s (12 atoms, 120 k-points, 2 steps) to 57 s (24 atoms, 60 k-points, 12 steps) on 16 vCPUs (AMD EPYC), summing to 2.8 min.", "r²SCAN single point with band energies, 2 runs (12 atoms, 240 k-points, spin-polarised): 13 s (bands at 53 k-points) and 15 s (bands at 114 k-points) on 16 vCPUs (AMD EPYC).", "Together these used 95 vCPU-minutes."]}}